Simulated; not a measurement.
{"formula": "ZrRhBi", "space_group": "F-43m", "property": "lattice thermal conductivity", "of": {"temperature_K": 600}, "method": {"name": "the phonons' Boltzmann equation with three-phonon, four-phonon and isotope scattering, and wave-like tunnelling between branches, on forces from r²SCAN", "program": "The DFT code, phono3py 4.13 and FourPhonon 1.3, with our own scripts for the force constants", "known_error": "In our test of r²SCAN near 300 K on 44 crystals that are bonded in three dimensions, it lay typically 13% above single crystals' measured values and 50% above polycrystals', and one in ten was off by a factor of 2."}, "notes": ["The crystal is taken as perfectly ordered, and any mixing of its elements on one kind of site, as in a solid solution, would usually lower the conductivity, and greatly if their masses differ widely.", "The conductivity is a mean over directions, for the perfect lattice as it is at 0 K, whether or not that survives to this temperature.", "The force constants were fitted to the forces in 78 randomly displaced supercells, with Born charges found by perturbation theory with r²SCAN.", "The strongest bonds set the cubic forces' share, which says little of a loosely held atom.", "The carriers' medians are weighted by the heat that each mode carries, and that of the free path needn't be the product of the other two. These medians follow whichever modes still carry the heat, so more scattering can raise them.", "Branches are counted from the lowest at each wavevector.", "The phonons' mesh has 4,913 wavevectors, and a listed mode's share of the heat is that of all its equivalent wavevectors together. The modes nearest Γ also stand for the longer waves that the mesh misses, so their shares, and those of the lowest frequencies, depend on the mesh.", "Tunnelling between branches is in the conductivity, and is left out of the shares of the heat and of the medians.", "The grains' walls are taken to scatter every phonon.", "Wavevectors q are in the reciprocal axes of the conventional cell.", "The vibrations are calculated without spin–orbit coupling, which can shift them with such heavy atoms."], "caution": "The crystal's structure or ground state is in some doubt; see the notes after the results.", "structure": {"cell": {"a": 6.406}, "sites": [["Zr", "4a", 0, 0, 0], ["Rh", "4c", 0.25, 0.25, 0.25], ["Bi", "4b", 0.5, 0.5, 0.5]], "relaxed_in": "r²SCAN", "starting_structure": "a calculated one, made by putting other elements into a structure from the Materials Project or the Crystallography Open Database and relaxing it with the learned potential PET-OMat"}, "values": {"conductivity_W_per_m_K": 6.1, "isotopically_pure_conductivity_W_per_m_K": 6.2, "conductivity_in_100_nm_grains_W_per_m_K": 3.9, "frequency_below_which_heat_is_carried_in_100_nm_grains_cm-1": {"50%": 65, "90%": 114}, "percent_of_heat_by_the_lowest_three_branches_in_100_nm_grains": 90, "lattice_thermal_diffusivity_mm2_per_s": 3.3, "isochoric_heat_capacity_MJ_per_m3_K": 1.87, "heat_carriers": {"median_free_path_nm": 41, "median_speed_km_per_s": 2.3, "median_lifetime_ps": 16, "percent_of_heat_capacity_that_carries_half_the_heat": 1.9}, "frequency_below_which_heat_is_carried_cm-1": {"50%": 54, "90%": 98}, "percent_of_heat_by_frequency_cm-1": {"0 to 20": 7, "20 to 40": 22, "40 to 60": 28, "60 to 80": 24, "80 to 100": 10, "100 to 120": 3, "120 to 140": 0, "140 to 160": 3, "over 160": 4}, "percent_of_heat_by_branch": {"1": 26, "2": 31, "3": 36, "4": 2, "5": 1, "6": 2, "7 to 9": 2}, "modes_that_carry_the_most_heat": [{"branch": 3, "at": "q = (1/17, 1/17, 1/17)", "equivalent_wavevectors": 8, "frequency_cm-1": 24, "speed_km_per_s": 4.5, "lifetime_ps": 100, "percent_of_heat": 6.2}, {"branch": 3, "at": "q = (3/17, 1/17, 1/17)", "equivalent_wavevectors": 24, "frequency_cm-1": 45, "speed_km_per_s": 4.3, "lifetime_ps": 40, "percent_of_heat": 4.8}, {"branch": 3, "at": "q = (2/17, 2/17, 0)", "equivalent_wavevectors": 12, "frequency_cm-1": 39, "speed_km_per_s": 4.3, "lifetime_ps": 38, "percent_of_heat": 2.5}, {"branch": 1, "at": "q = (1/17, 1/17, 1/17)", "equivalent_wavevectors": 8, "frequency_cm-1": 13, "speed_km_per_s": 2.4, "lifetime_ps": 120, "percent_of_heat": 2.0}, {"branch": 2, "at": "q = (1/17, 1/17, 1/17)", "equivalent_wavevectors": 8, "frequency_cm-1": 13, "speed_km_per_s": 2.4, "lifetime_ps": 120, "percent_of_heat": 2.0}, {"branch": 3, "at": "q = (2/17, 0, 0)", "equivalent_wavevectors": 6, "frequency_cm-1": 28, "speed_km_per_s": 4.5, "lifetime_ps": 44, "percent_of_heat": 1.9}, {"branch": 3, "at": "q = (3/17, 3/17, 1/17)", "equivalent_wavevectors": 24, "frequency_cm-1": 58, "speed_km_per_s": 4.0, "lifetime_ps": 19, "percent_of_heat": 1.8}, {"branch": 3, "at": "q = (2/17, 2/17, 2/17)", "equivalent_wavevectors": 8, "frequency_cm-1": 47, "speed_km_per_s": 4.2, "lifetime_ps": 46, "percent_of_heat": 1.8}], "heat_capacity_weighted_anharmonic_linewidth_percent_of_frequency": 1.2, "cubic_forces_at_classical_thermal_displacements_percent_of_harmonic": 19, "four_phonon_percent_of_heat_carrying_phonons_scattering": 7, "tunnelling_percent_of_conductivity": 1}, "ground_state": {"method": "r²SCAN", "program": "dft", "energy_above_hull_meV_per_atom": 0, "magnetic_order": "none"}, "notes_on_the_results": {"notes": ["The conductivity would be 8% higher without four-phonon scattering, and 2% lower in the relaxation-time approximation.", "Our own correction for the longest sound waves, which phono3py's mesh samples poorly, gives 8% of the conductivity.", "By the fitted force constants, the lowest optical mode at Γ is 159 cm⁻¹, with 47% of its kinetic energy on Bi, 34% on Zr and 19% on Rh; and the lowest mode of the waves that double the cell, at X, is 79 cm⁻¹, moving the atoms mostly across the wavevector, with 73% of its kinetic energy on Bi and 18% on Rh. A mode can be low because its atoms are heavy, so these shares needn't show which atom is held most loosely.", "A separate calculation of its harmonic spectrum, by frozen waves, found no imaginary mode at its own wavevectors.", "The remaining notes are on the crystal's structure and ground state.", "Spin–orbit coupling narrows the gap in r²SCAN little, if at all. In our tests on such compounds of Pb, Bi or Po, that gap was typically 20 to 30% narrower than HSE06's, which may itself be too wide."]}, "run_times": {"this_property": ["Drawing of randomly displaced supercells: 1 s on 4 vCPUs (AMD EPYC).", "r²SCAN single point, 71 runs: from 11 s (24 atoms, 12 k-points) to 3.4 min (30 atoms, 30 k-points) on 4 vCPUs, summing to 34 min.", "r²SCAN single point, 11 runs: from 8 s (27 atoms, 18 k-points) to 24 s (30 atoms, 30 k-points) on 16 vCPUs (AMD EPYC), summing to 3.1 min.", "r²SCAN DFPT permittivity and Born charges with their ground state (3 atoms, 7×7×7 k-mesh, further k-points of its own for the field's response): 20 s on 4 vCPUs (Intel Xeon Platinum 8488C).", "phono3py and FourPhonon, phonon Boltzmann transport with three-phonon scattering and randomly sampled four-phonon processes, after a fit of force constants to given forces (3 atoms, 4,913 three-phonon q-points): 67 s on 16 vCPUs (AMD EPYC).", "Together these used 3.4 vCPU-hours."]}}